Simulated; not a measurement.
{"formula": "AgCrP2Se6", "space_group": "C2", "property": "electronic permittivity and Born charges", "method": {"name": "HSE06 perturbation theory, with the ions held, on the structure from r²SCAN+rVV10, in its magnetic order", "program": "dft", "known_error": "In our tests of HSE06 on 15 magnetic insulators, beside four in which it gave no value or didn't finish, the electronic permittivity was typically 6% from the measured one, and no crystal's mean error was much over 10%, except in two compounds of Eu, whose values were 20 and 51% too high, but no tested crystal was made of layers or chains."}, "notes": ["The indices and the reflectance, at normal incidence, hold well below the gap and above the vibrations, and the polarisability is by Clausius and Mossotti's relation. A single permittivity is a mean over directions, and the single index and the reflectance follow from the mean electronic permittivity. The principal indices are listed lowest first, and the birefringence is their spread.", "Tensors have x along a and y in the plane of a and b, and a Born tensor is that of the atom at its site's listed position, with a row for each direction of the field. An element's sites are numbered in the structure's order.", "The structure's stability wasn't tested in HSE06.", "The remaining notes are on the crystal's structure and ground state.", "Without a U, the gap in r²SCAN+rVV10 of a compound with moments on an open d shell can be several times too narrow.", "r²SCAN+rVV10 can choose the wrong magnetic order, or give one to a crystal that really has none."], "caution": "Some of these results are doubtful; see the notes after them.", "structure": {"cell": {"a": 6.32, "b": 10.955, "c": 7.023, "beta": 106.64}, "sites": [["Ag", "2a", 0, 0, 0], ["Cr", "2a", 0, 0.6656, 0], ["P", "4c", 0.0521, 0.3329, 0.1639], ["Se", "4c", 0.2192, 0.5093, 0.2534], ["Se", "4c", 0.2257, 0.6744, 0.7499], ["Se", "4c", 0.2442, 0.8143, 0.2503]], "relaxed_in": "r²SCAN+rVV10", "starting_structure": "a calculated one from the Materials Project"}, "values": {"electronic_permittivity": 8.05, "refractive_index": 2.84, "principal_refractive_indices": [2.285, 3.074, 3.078], "birefringence": 0.794, "reflectance_below_the_gap": 0.229, "electronic_polarisability_Å3_per_formula_unit": 39.0, "electronic_permittivity_tensor": [[9.45, 0, -0.07], [0, 9.48, 0], [-0.07, 0, 5.22]], "born_charges_e": [{"site": "Ag", "mean": 1.37, "tensor": [[1.7, 0, -0.01], [0, 1.7, 0], [0.02, 0, 0.71]]}, {"site": "Cr", "mean": 1.63, "tensor": [[1.91, 0, 0], [0, 1.9, 0], [-0.03, 0, 1.08]]}, {"site": "P", "mean": 1.67, "tensor": [[2.34, -0.76, -0.03], [0.71, 2.35, 0], [-0.03, -0.02, 0.32]]}, {"site": "Se1", "mean": -1.08, "tensor": [[-1.22, 0.29, -0.15], [0.12, -1.58, 0.42], [-0.04, 0.17, -0.42]]}, {"site": "Se2", "mean": -1.03, "tensor": [[-1.66, -0.12, 0.44], [0.05, -1.1, 0.08], [0.18, 0.05, -0.34]]}, {"site": "Se3", "mean": -1.06, "tensor": [[-1.27, -0.16, -0.26], [-0.31, -1.47, -0.35], [-0.1, -0.15, -0.45]]}]}, "ground_state": {"method": "r²SCAN+rVV10", "program": "dft", "energy_above_hull_meV_per_atom": 0, "magnetic_order": "ferromagnetic", "kind_of_order_is_decided_in_this_method": false}, "notes_on_the_results": {"notes": ["Those differ slightly, which adds to the error of any difference between the runs, and can by itself fail a check.", "The field's first k-mesh was too coarse, so HSE06's response is from a finer one.", "Light that passes straight through the layers has indices of 3.073 and 3.078, which differ by 0.005.", "Where the gap without exact exchange is narrow or closed, as it is here, HSE06's electronic permittivity can be far off.", "The remaining notes are on the crystal's structure and ground state.", "The magnetic order is undecided, since the lowest states are too close to rank with confidence.", "The gap depends on the order: in r²SCAN+rVV10 and on the same k-points, another state, with opposed spins and no net moment, has a gap that is 0.11 eV wider."]}, "run_times": {"this_property": ["HSE06 single point (10 atoms, 40 k-points, spin-polarised): 89 s on 16 vCPUs (Intel Xeon).", "HSE06 DFPT permittivity and Born charges with their ground state (10 atoms, 40 k-points, spin-polarised): 2.7 h on 32 vCPUs (Intel Xeon).", "PBEsol+U single point, 2 runs (10 atoms, spin-polarised): 17 s (45 k-points) and 60 s (180 k-points) on 4 vCPUs.", "PBEsol+U single point with band energies, 3 runs (10 atoms, 180 k-points, spin-polarised): from 9 s (bands at 17 k-points) to 24 s (bands at 198 k-points) on 16 vCPUs (AMD EPYC), summing to 52 s.", "HSE06 DFPT permittivity and Born charges with their ground state (10 atoms, 180 k-points, further k-points of its own for the field's response, spin-polarised): 51 min on 32 vCPUs (Intel Xeon).", "Together these used 115 vCPU-hours."]}}